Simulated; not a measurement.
{"formula": "La2ZnPdO6", "space_group": "P2_1/c", "property": "point defect", "of": {"defect": "Mg on La's site"}, "method": {"name": "r²SCAN supercell at one k-point, searched from several starting structures in PBEsol, corrected for its size, and set against HSE06's band edges", "program": "VASP 6.6.1, with our DFT code for the band edges and the permittivity, and pydefect 0.10.1 for the correction", "known_error": "Twenty-four acceptors' levels were 0.26 eV from measured ones on average, and mostly too deep; formation energies were 0.5 eV off for Schottky and Frenkel pairs, nearly all in halides, and a like calculation of neutral oxygen vacancies was 0.8 eV off."}, "notes": ["Charges from +1 to −1 were calculated, in a supercell of 80 atoms whose images lie 11.2 Å apart. There, at one mean-value k-point, away from Γ, VASP relaxed nine defect structures with PBEsol, and then, with r²SCAN, the best at each charge that the defect held. A relaxation stops, often at its first step in the second functional, once it is predicted to gain under 4 meV more in the first or 8 meV in the second, and that gain is counted. One that runs out of steps may have up to 50 meV left. The size correction (after Kumagai and Oba) uses a static permittivity of 22 to 23 by axis.", "The remaining notes are on the crystal's structure and ground state.", "The gap of an oxide of Zn, Cd, In or tetravalent Sn in r²SCAN is often half the real one."], "caution": "Some of these results are doubtful; see the notes after them.", "structure": {"cell": {"a": 5.583, "b": 5.652, "c": 9.673, "beta": 125.22}, "sites": [["La", "4e", 0.2594, 0.0451, 0.7496], ["Zn", "2a", 0, 0, 0], ["Pd", "2d", 0.5, 0, 0.5], ["O", "4e", 0.169, 0.0186, 0.253], ["O", "4e", 0.2573, 0.7064, 0.0448], ["O", "4e", 0.3409, 0.213, 0.0456]], "relaxed_in": "r²SCAN", "starting_structure": "a calculated one from the Alexandria database"}, "values": {"host_band_gap_eV": 2.94, "stable_charges": [1, -1], "transition_levels": [{"charges": "+1/-1", "above_valence_band_eV": 0.44, "below_conduction_band_eV": 2.5}], "formation_energy_with_fermi_level_at_valence_band_top_eV": {"+1": 3.04, "-1": 3.92}, "formation_energy_with_fermi_level_in_mid_gap_eV": 2.45, "growth_for_these_energies": {"chemical_potentials_from_elements_at_0_K_eV": {"Mg": -5.15, "La": -7.79}, "in_equilibrium_with": ["solid ZnO from the Materials Project", "solid La₂Pd₂O₅ from the Materials Project", "solid La₂O₃ from the Materials Project", "solid La₂MgPdO₆ from Alexandria"]}}, "ground_state": {"method": "r²SCAN", "program": "our DFT code", "energy_above_hull_meV_per_atom": 0, "magnetic_order": "none"}, "notes_on_the_results": {"notes": ["Aligned by the mean electrostatic potential, HSE06's valence-band top lies 0.97 eV below r²SCAN's, and its conduction-band bottom 0.30 eV above r²SCAN's, whose gap is 1.67 eV with the supercell's settings. Unless it is said below, a deep level stays put while those edges move, so its depth changes by that edge's shift.", "The level (+1/−1) takes more than one electron at once (negative U), and there the charge 0 lies 0.10 eV higher with its hole self-trapped (and its self-interaction taken out).", "At a charge of −1, it has 6 O at 2.06 to 2.94 Å, where La had 8 O at 2.40 to 2.79 Å (of which 2 O are now 3.03 to 3.08 Å away). At a charge of +1, it has 6 O at 2.07 to 2.80 Å, where La had 8 O at 2.40 to 2.79 Å (of which 2 O are now 3.14 to 3.23 Å away), and lies 0.7 Å off the site, and one O atom has moved 1.3 Å towards the defect's site, and two O have formed a bond of 1.47 Å.", "By these energies the crystal can't form from O₂ at 1000 K and 1 bar (−1.10 eV for O), so the growth that needs the least of that gas is taken, whether or not it is the best.", "The following capture's numbers are only for information, and aren't settled, since one of its two states is never stable. At a charge of 0 the defect can capture an electron from the conduction-band bottom, which frees 2.60 eV. The atoms then move, by 1.5 amu^½ Å in mass-weighted distance, and give 0.41 eV to phonons, so the emission peaks at 2.19 eV. Of that relaxation, 0.19 eV is the correction for the cell's size, mostly for the ions' polarisation beyond it. The motion and its forces are only those within the cell. By the forces that set off that motion, the phonons' mean energy is 58 meV, and so the Huang–Rhys factor is 7.0. That makes the band 0.36 eV wide at half its height in the cold, and 0.40 eV at 300 K. The two states' parabolas cross 3.0 eV up, which is the classical barrier to capture without light. Any error in HSE06's gap passes into these energies. This capture is at the level (0/−1), 0.34 eV above the valence-band top and 2.60 eV below the conduction-band bottom. That isn't among the levels above, since the state at a charge of 0 misses being stable by 0.10 eV where it comes nearest. In that state the hole traps itself. 32% of its orbital is on one Pd, with 25% in all on two O nearby. The Pd's 6 bonds to O, of 1.98 to 2.04 Å, shorten by between 0.01 and 0.06 Å.", "With the Fermi level at the valence-band top, the formation energy is 3.58 eV at a charge of 0. By these runs that charge is never stable.", "The level (+1/−1) lies inside r²SCAN's own valence band, and would leave the gap if it moved with that edge to HSE06's. This Mg has no valence electron left to give once the defect's charge is −1, so at +1 the further holes are on the host's atoms. Only the nearest neighbours are listed, so longer bonds may be left out. In such a compound of Pd, HSE06's gap may be too wide as well as too narrow, and the levels' depths err with it. The edges' error also passes into the formation energies of charged states, and of those with a shallow or localised carrier."]}, "run_times": {"this_property": ["Our DFT code, r²SCAN single point (20 atoms, 36 k-points): 16 s on 4 vCPUs (Intel Xeon).", "Our DFT code, HSE06 single point (20 atoms, 32 k-points): 1.9 min on 16 vCPUs (Intel Xeon).", "Our DFT code, r²SCAN single point with band energies (20 atoms, 72 k-points, bands at 4 k-points): 24 s on 4 vCPUs (Intel Xeon).", "Our DFT code, r²SCAN DFPT Γ-point phonons, permittivity and Born charges with their ground state (20 atoms, 75 k-points, further k-points of its own for the field's response): 82 s on 16 vCPUs (Intel Xeon).", "pydefect, finite-size charge corrections, 18 runs: 1 to 3 s each on 4 vCPUs (AMD EPYC), summing to 35 s.", "Its runs, timed or not, include those on the perfect crystal, and any on an element, but not those behind its hull of competing phases."]}}